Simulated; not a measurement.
{"formula": "TaSe3", "space_group": "P2_1/m", "property": "lattice thermal conductivity", "of": {"temperature_K": 600}, "method": {"name": "the phonons' Boltzmann equation with three-phonon, four-phonon and isotope scattering but none by electrons, and wave-like tunnelling between branches, on forces from r²SCAN+rVV10", "program": "The DFT code, phono3py 4.13 and FourPhonon 1.3, with our own scripts for the force constants", "known_error": "In our test on six metals, against the lattice's part in published calculations that have the electrons' scattering, three came within 15% and three were about 2 to 4 times too high, and four carbides and nitrides that we checked for their high values were 4 to 9 times too high."}, "notes": ["The conductivity is a mean over directions, for the perfect lattice as it is at 0 K, whether or not that survives to this temperature.", "The force constants were fitted to the forces in 86 randomly displaced supercells, without the long-range forces of Born charges, which need a gap.", "Across weak bonds the value is the least sure: in three layered crystals, other random supercells moved it by 11 to 24%, and the ratio of the best direction to the worst by up to 37%.", "The strongest bonds set the cubic forces' share, which says little of a loosely held atom.", "The carriers' medians are weighted by the heat that each mode carries, and that of the free path needn't be the product of the other two. These medians follow whichever modes still carry the heat, so more scattering can raise them.", "The carriers' speed along a direction is only its part that way, and the figures that name no direction are of the mean.", "Branches are counted from the lowest at each wavevector.", "The phonons' mesh has 425 wavevectors, and a listed mode's share of the heat is that of all its equivalent wavevectors together. The modes nearest Γ also stand for the longer waves that the mesh misses, so their shares, and those of the lowest frequencies, depend on the mesh.", "Tunnelling between branches is in the conductivity, and is left out of the shares of the heat and of the medians.", "The grains' walls are taken to scatter every phonon. The values by axis within one grain have the bulk crystal's tunnelling.", "An element's sites are numbered in the order in which the structure lists them.", "The heat capacity and the diffusivity too are the vibrations' alone.", "The supercells' electrons are smeared by 0.2 eV, which weakens any anomaly that comes from the Fermi surface.", "Wavevectors q are in the reciprocal axes of the conventional cell.", "The values leave out spin–orbit coupling."], "caution": "The crystal's structure or ground state is in some doubt; see the notes after the results.", "structure": {"cell": {"a": 9.895, "b": 3.51, "c": 10.503, "beta": 106.57}, "sites": [["Ta", "2e", 0.048, 0.25, 0.3288], ["Ta", "2e", 0.3746, 0.25, 0.8072], ["Se", "2e", 0.119, 0.25, 0.601], ["Se", "2e", 0.4253, 0.25, 0.0852], ["Se", "2e", 0.5795, 0.25, 0.3632], ["Se", "2e", 0.7425, 0.25, 0.6132], ["Se", "2e", 0.798, 0.25, 0.1319], ["Se", "2e", 0.9218, 0.25, 0.8447]], "relaxed_in": "r²SCAN+rVV10", "starting_structure": "a calculated one from the Materials Project"}, "values": {"conductivity_W_per_m_K": 3.2, "conductivity_by_axis_W_per_m_K": {"a": 1.4, "b": 6.2, "c": 1.4}, "principal_conductivities_W_per_m_K": [0.65, 2.7, 6.2], "isotopically_pure_conductivity_W_per_m_K": 3.2, "conductivity_in_100_nm_grains_W_per_m_K": 2.2, "conductivity_by_axis_within_one_100_nm_grain_W_per_m_K": {"a": 0.88, "b": 4.5, "c": 0.88}, "frequency_below_which_heat_is_carried_in_100_nm_grains_cm-1": {"50%": 51, "90%": 150}, "percent_of_heat_by_the_lowest_three_branches_in_100_nm_grains": 57, "lattice_thermal_diffusivity_mm2_per_s": 1.7, "isochoric_heat_capacity_MJ_per_m3_K": 1.87, "heat_carriers": {"median_free_path_nm": 30, "median_speed_km_per_s": 2.1, "median_lifetime_ps": 14, "percent_of_heat_capacity_that_carries_half_the_heat": 1.2}, "heat_carriers_along_the_best_direction": {"median_speed_km_per_s": 1.9, "median_lifetime_ps": 9.8, "percent_of_heat_capacity_that_carries_half_the_heat": 1.3}, "heat_carriers_along_the_worst_direction": {"median_speed_km_per_s": 1.2, "median_lifetime_ps": 46, "percent_of_heat_capacity_that_carries_half_the_heat": 0.07}, "frequency_below_which_heat_is_carried_cm-1": {"50%": 38, "90%": 112}, "percent_of_heat_by_frequency_cm-1": {"0 to 20": 16, "20 to 40": 35, "40 to 60": 19, "60 to 80": 11, "80 to 100": 7, "100 to 120": 3, "120 to 140": 1, "140 to 160": 2, "160 to 180": 3, "over 180": 2}, "percent_of_heat_by_branch": {"1": 22, "2": 22, "3": 24, "4": 7, "5": 6, "6": 3, "7 to 48": 16}, "modes_that_carry_the_most_heat": [{"branch": 3, "at": "q = (1/5, 1/17, −1/5)", "equivalent_wavevectors": 4, "frequency_cm-1": 26, "speed_km_per_s": 3.6, "lifetime_ps": 42, "percent_of_heat": 3.2}, {"branch": 3, "at": "q = (0, 1/17, 0)", "equivalent_wavevectors": 2, "frequency_cm-1": 24, "speed_km_per_s": 4.2, "lifetime_ps": 58, "percent_of_heat": 3.1}, {"branch": 3, "at": "q = (1/5, 1/17, 0)", "equivalent_wavevectors": 4, "frequency_cm-1": 33, "speed_km_per_s": 3.9, "lifetime_ps": 23, "percent_of_heat": 2.1}, {"branch": 3, "at": "q = (0, 1/17, 1/5)", "equivalent_wavevectors": 4, "frequency_cm-1": 33, "speed_km_per_s": 3.8, "lifetime_ps": 24, "percent_of_heat": 2.1}, {"branch": 1, "at": "q = (0, 1/17, 0)", "equivalent_wavevectors": 2, "frequency_cm-1": 8, "speed_km_per_s": 1.7, "lifetime_ps": 190, "percent_of_heat": 1.7}, {"branch": 2, "at": "q = (2/5, 1/17, −2/5)", "equivalent_wavevectors": 4, "frequency_cm-1": 27, "speed_km_per_s": 3.2, "lifetime_ps": 37, "percent_of_heat": 1.7}, {"branch": 2, "at": "q = (0, 1/17, 0)", "equivalent_wavevectors": 2, "frequency_cm-1": 14, "speed_km_per_s": 2.5, "lifetime_ps": 91, "percent_of_heat": 1.6}, {"branch": 2, "at": "q = (0, 0, 1/5)", "equivalent_wavevectors": 2, "frequency_cm-1": 14, "speed_km_per_s": 2.3, "lifetime_ps": 84, "percent_of_heat": 1.6}], "heat_capacity_weighted_anharmonic_linewidth_percent_of_frequency": 1.9, "cubic_forces_at_classical_thermal_displacements_percent_of_harmonic": 20, "four_phonon_percent_of_heat_carrying_phonons_scattering": 6, "tunnelling_percent_of_conductivity": 5}, "ground_state": {"method": "r²SCAN+rVV10", "program": "dft", "energy_above_hull_meV_per_atom": 0, "magnetic_order": "none"}, "notes_on_the_results": {"notes": ["The direction of the lowest principal value lies 36° from c.", "In r²SCAN+rVV10 the crystal has no gap, or one of under 0.1 eV. Heat that electrons carry, which is most of a good metal's, is left out, and so is their scattering of phonons. In our test, InAs, InSb and black phosphorus, whose calculated gaps are under 0.1 eV, came within 13% of their measured conductivities. Cu, TiC and θ-TaN came within 15% of the lattice's part in published calculations that have that scattering, but W was 4 times as high. Al was about 2 to 3.5 times as high as published even without it. TiN, HfN, TaC and NbC, which were checked for their high values, were 4 to 9 times as high as published lattice parts.", "The conductivity would be 7% higher without four-phonon scattering, and 2% lower in the relaxation-time approximation.", "Our own correction for the longest sound waves, which phono3py's mesh samples poorly, gives 11% of the conductivity.", "Tunnelling isn't calculated again for the mean values without four-phonon scattering, with one isotope of each element and in grains, but is held at 0.16 W/(m K).", "By the fitted force constants, the lowest optical mode at Γ is 53 cm⁻¹, with 57% of its kinetic energy on Se (15% on Se6 and 15% on Se4) and 43% on Ta (27% on Ta2 and 16% on Ta1); and the lowest mode of the waves that double the cell, at q = (1/2, 0, 1/2), is 15 cm⁻¹, moving the atoms mostly along b, with 56% of its kinetic energy on Se (10% on Se5) and 44% on Ta (22% on Ta2 and 22% on Ta1). Under 40 cm⁻¹ the fit can be off by tens of cm⁻¹, and can hide a weak instability.", "A separate calculation of its harmonic spectrum, by frozen waves, found no imaginary mode at its own wavevectors.", "The remaining notes are on the crystal's structure and ground state.", "The ground state's bands, in r²SCAN+rVV10, touch or overlap only slightly, and that functional can close a real gap."]}, "run_times": {"this_property": ["Drawing of randomly displaced supercells: 1 s on 4 vCPUs (AMD EPYC).", "r²SCAN+rVV10 single point, 90 runs: from 37 s (80 atoms, 2×2×2 k-mesh) to 2.5 min (80 atoms, 32 k-points) on 16 vCPUs (AMD EPYC), summing to 1.8 h.", "phono3py and FourPhonon, phonon Boltzmann transport with three-phonon scattering and randomly sampled four-phonon processes, after a fit of force constants to given forces (16 atoms, 425 three-phonon q-points): 4.3 min on 16 vCPUs (Intel Xeon).", "Together these used 30 vCPU-hours."]}}